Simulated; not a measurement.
{"formula": "Tl3SeI", "space_group": "P6_3/mmc", "property": "spin–orbit splittings at the band edges", "method": {"name": "r²SCAN with spin–orbit coupling", "program": "dft", "known_error": "In our tests on 11 semiconductors with no atom heavier than tellurium, r²SCAN's split-off energies were typically 5% under the measured ones (in Carrier and Wei, arXiv:cond-mat/0403409), while its gaps are usually too narrow, and its spin splittings have had only one test against measurement (Sakano et al., arXiv:1205.3005)."}, "notes": ["The bands, and so the gap, were made self-consistent with spin–orbit coupling, with no atom moved.", "The crystal has an inversion, which with time reversal keeps every level twofold, so no band's spins are split.", "The remaining notes are on the crystal's structure and ground state.", "Without spin–orbit coupling, the gap in r²SCAN+rVV10 of a halide of Tl or Pb is typically about 10% too narrow.", "With spin–orbit coupling a gap in r²SCAN+rVV10 is usually too narrow, so it needn't be nearer the real one than the gap without."], "caution": "Some of these results are doubtful; see the notes after them.", "structure": {"cell": {"a": 7.429, "c": 7.562}, "sites": [["Tl", "6h", 0.8219, 0.6438, 0.25], ["Se", "2a", 0, 0, 0], ["I", "2c", "1/3", "2/3", 0.25]], "relaxed_in": "r²SCAN+rVV10", "starting_structure": "a calculated one, made by putting other elements into a structure from the Materials Project or the Crystallography Open Database and relaxing it with the learned potential PET-OMat"}, "values": {"r²SCAN_gap_without_the_coupling_eV": 1.36, "r²SCAN_gap_with_the_coupling_eV": 1.13, "valence_top_at": "M", "conduction_bottom_at": "M", "valence_spin_splitting_meV": 0, "valence_spin_splitting_coefficient_α_eV_Å": 0, "conduction_spin_splitting_meV": 0, "conduction_spin_splitting_coefficient_α_eV_Å": 0}, "ground_state": {"method": "r²SCAN+rVV10", "program": "dft", "energy_above_hull_meV_per_atom": 38, "magnetic_order": "none"}, "notes_on_the_results": {"notes": ["Without the coupling, the valence edge at M has three levels within 567 meV. With it, the second pair of levels there lies 501 meV lower than the first, and the third 719 meV lower. The closest fit to one threefold level has a split-off energy of 293 meV. That doesn't count as a value, since levels so far apart may be unrelated, and fit by chance.", "Without the coupling, the conduction edge isn't a threefold level that lies clear of the other bands, so it gets no split-off energy."]}, "run_times": {"this_property": ["r²SCAN single point, 2 runs (10 atoms): 15 s (3×3×3 k-mesh) and 16 s (5×5×5 k-mesh) on 4 vCPUs (Intel Xeon).", "r²SCAN single point with band energies, 2 runs (10 atoms, 3×3×3 k-mesh): 12 s (bands at 9 k-points) and 16 s (bands at 29 k-points) on 4 vCPUs (Intel Xeon).", "r²SCAN+SOC single point with band energies (10 atoms, 3×3×3 k-mesh, with a search for the band edges over many further k-points): 20 s on 16 vCPUs (Intel Xeon).", "Together these used 9.3 vCPU-minutes."]}}